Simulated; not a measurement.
{"formula": "Ti4Fe3Co", "space_group": "Pmmm", "property": "magnetic ground state among collinear orders", "method": {"name": "r²SCAN", "program": "dft", "known_error": "On metals of V to Ni other than oxides and halides in our tests, it told rightly whether a magnet has a net moment or is an antiferromagnet in 82 of 96, made strong magnets' net moments 14% too large on average, and gave moments to 13 of 22 that have no magnetic order. Its competing phases and elements may have used any of our builds. Put on one zero, their energies agreed within 0.13 meV per atom in nine of ten, but about one magnetic run in fifty ended in another state."}, "notes": ["The moments are spins alone, and a site's is that within a sphere whose radius is about 0.4 of its atom's shortest bond.", "A label such as Ti1 counts that element's sites, in the structure's order.", "The polarisation is averaged over about 0.1 eV.", "Moments that are too large can reverse the polarisation's sign, as they do in iron.", "r²SCAN puts the magnetic metals Cr, Fe and Co too low in energy beside many of their compounds, so one that has been made can seem unstable, most of all where that element is among its competing phases.", "In our tests r²SCAN made most magnetic metals' net moments too large, a few by over half. A weak moment can be several times too large, and even a large one may not be real."], "caution": "Some of these results are doubtful; see the notes after them.", "structure": {"cell": {"a": 2.959, "b": 4.207, "c": 8.403}, "sites": [["Ti", "1a", 0, 0, 0], ["Ti", "1c", 0, 0, 0.5], ["Ti", "2r", 0, 0.5, 0.2473], ["Fe", "1f", 0.5, 0.5, 0], ["Fe", "2s", 0.5, 0, 0.251], ["Co", "1h", 0.5, 0.5, 0.5]], "relaxed_in": "r²SCAN", "starting_structure": "a calculated one from the Alexandria database"}, "values": {"magnetic_order": "ferrimagnetic", "kind_of_order_is_decided_in_this_method": true, "net_moment_μB_per_formula_unit": 1.16, "magnetisation_T": 0.13, "site_moments_μB": {"Ti1": -0.61, "Ti2": -0.5, "Ti3": -0.56, "Fe1": 1.14, "Fe2": 1.18, "Co": 1.26}, "spin_polarisation_at_fermi_level_percent": 49, "list_of_orders": [{"order": "the ground state's order (spins opposed in all of the Fe1–Ti3 pairs at 2.55 Å, none of the Fe1–Fe1 pairs at 2.96 Å and none of the Co–Fe1 pairs at 4.20 Å)", "energy_meV_per_magnetic_atom": 0}, {"order": "spins opposed in all of the Fe1–Fe1 pairs at 2.96 Å and none of the Co–Fe1 pairs at 4.20 Å (no moment on Ti and 0.9 μB on Fe)", "energy_meV_per_magnetic_atom": 21}, {"order": "spins opposed in none of the Fe1–Fe1 pairs at 2.96 Å and all of the Co–Fe1 pairs at 4.20 Å (no moment on Ti and 0.9 μB on only 1/3 of the Fe)", "energy_meV_per_magnetic_atom": 29}]}, "ground_state": {"method": "r²SCAN", "program": "dft", "energy_above_hull_meV_per_atom": 9}, "notes_on_the_results": {"notes": ["By their coarse meshes of k-points, the list's energies can be several meV off.", "This is the lowest state found from 80 collinear starts. The list's distances and energies, per Fe or Co atom, are from rougher runs with fewer k-points, on the structure relaxed from parallel spins. Some spins of a parallel start turned over by themselves, so there is no relaxed parallel state to compare with. The list leaves out the state without moments, which lies at +92."]}}